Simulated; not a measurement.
{"formula": "LaNiN3", "space_group": "Cmmm", "property": "plasma frequency and Fermi velocity", "method": {"name": "r²SCAN", "program": "The DFT code and BoltzTraP2 26.3.1", "known_error": "In our tests on 28 metals, its plasma frequencies missed the measured ones by 13% in the median and were mostly too high, most of all in the magnets Fe and FeSn, at 1.7 and 2.6 times the measured."}, "notes": ["BoltzTraP2 interpolated the bands from 4845 irreducible k-points. The sums over the Fermi surface are at 300 K, without spin–orbit coupling. The plasma frequency is Drude's, unscreened. All electrons are taken to have one mean free path λ, which isn't calculated. Correlations that make electrons heavier are left out."], "caution": "The crystal's structure or ground state is in some doubt; see the notes after the results.", "structure": {"cell": {"a": 5.642, "b": 13.437, "c": 3.45}, "sites": [["La", "4i", 0, 0.1619, 0], ["Ni", "4j", 0, 0.3572, 0.5], ["N", "4f", 0.25, 0.25, 0.5], ["N", "8q", 0.2304, 0.4548, 0.5]], "relaxed_in": "r²SCAN", "starting_structure": "a calculated one from the Alexandria database"}, "values": {"plasma_frequency_eV": 1.55, "rms_fermi_velocity_1e5_m_per_s": 3.46, "resistivity_times_mean_free_path_1e-16_ohm_m2": 82.6, "lowest_plasma_frequency_eV": 0.83, "highest_plasma_frequency_eV": 2.29, "resistivity_times_mean_free_path_along_best_axis_1e-16_ohm_m2": 44.4, "resistivity_times_mean_free_path_along_worst_axis_1e-16_ohm_m2": 205}, "ground_state": {"method": "r²SCAN", "program": "dft", "energy_above_hull_meV_per_atom": 36, "magnetic_order": "none"}, "notes_on_the_results": {"notes": ["The plasma frequency is 2.29 eV along b, 1.12 along a and 0.83 along c, with a root mean square of 1.55. On their own k-mesh, these sums have 0.10 states per eV and atom at the Fermi level.", "The resistivity times λ is 44.4 × 10⁻¹⁶ Ω m² along b, 112 along a and 205 along c, with a harmonic mean of 82.6.", "The remaining notes are on the crystal's structure and ground state.", "The ground state's bands, in r²SCAN, touch or overlap only slightly, and that functional can close a real gap."]}, "run_times": {"this_property": ["r²SCAN single point with band energies (10 atoms, 320 k-points, bands at 112 k-points): 21 s on 4 vCPUs (Intel Xeon).", "r²SCAN single point with band energies, 10 runs (10 atoms, 320 k-points): from 8 s (bands at 320 k-points) to 44 s (bands at 1,615 k-points) on 16 vCPUs, summing to 3.9 min.", "BoltzTraP2, band interpolation and Boltzmann transport, 4 runs (10 atoms, 5 bands): from 3 s (112 irreducible k-points) to 21 s (1,796 irreducible k-points) on 4 vCPUs (AMD EPYC), summing to 36 s.", "BoltzTraP2, band interpolation and Boltzmann transport (10 atoms, 5 bands, 4,845 irreducible k-points): 98 s on 32 vCPUs (AMD EPYC).", "Together these used 2.0 vCPU-hours."]}}